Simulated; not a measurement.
{"formula": "Pb4(CO3)Cl6·H2O", "space_group": "P2_1/m", "property": "spin–orbit splittings at the band edges", "method": {"name": "r²SCAN with spin–orbit coupling", "program": "dft", "known_error": "In our tests on 11 semiconductors with no atom heavier than tellurium, r²SCAN's split-off energies were typically 5% under the measured ones (in Carrier and Wei, arXiv:cond-mat/0403409), while its gaps are usually too narrow, and its spin splittings have had only one test against measurement (Sakano et al., arXiv:1205.3005)."}, "notes": ["The bands, and so the gap, were made self-consistent with spin–orbit coupling, with no atom moved.", "The crystal has an inversion, which with time reversal keeps every level twofold, so no band's spins are split.", "Coordinates of k are in the reciprocal axes of the conventional cell.", "The remaining notes are on the crystal's structure and ground state.", "The gap in r²SCAN+rVV10 is typically 20 to 30% too narrow, by our tests.", "With spin–orbit coupling a gap in r²SCAN+rVV10 is usually too narrow, so it needn't be nearer the real one than the gap without."], "structure": {"cell": {"a": 4.176, "b": 9.162, "c": 16.496, "beta": 91.68}, "sites": [["Pb", "2e", 0.2406, 0.25, 0.4631], ["Pb", "2e", 0.2498, 0.25, 0.9856], ["Pb", "4f", 0.3065, 0.5119, 0.7675], ["H", "4f", 0.258, 0.6667, 0.3976], ["C", "2e", 0.9097, 0.25, 0.7446], ["O", "2e", 0.173, 0.25, 0.7883], ["O", "2e", 0.7466, 0.25, 0.5655], ["O", "4f", 0.2094, 0.6273, 0.2788], ["Cl", "2e", 0.2143, 0.25, 0.2821], ["Cl", "2e", 0.7576, 0.25, 0.1043], ["Cl", "4f", 0.2606, 0.5495, 0.0863], ["Cl", "4f", 0.2666, 0.5296, 0.5869]], "relaxed_in": "r²SCAN+rVV10", "starting_structure": "a measured one from the Crystallography Open Database"}, "values": {"r²SCAN_gap_without_the_coupling_eV": 3.98, "r²SCAN_gap_with_the_coupling_eV": 3.41, "valence_top_at": "zone-boundary point k = (0, 0, 0.5)", "conduction_bottom_at": "near k = (0, 0.33, 0.5)", "valence_spin_splitting_meV": 0, "valence_spin_splitting_coefficient_α_eV_Å": 0, "conduction_spin_splitting_meV": 0, "conduction_spin_splitting_coefficient_α_eV_Å": 0}, "ground_state": {"method": "r²SCAN+rVV10", "program": "dft", "energy_above_hull_meV_per_atom": 0, "magnetic_order": "none"}, "notes_on_the_results": {"notes": ["Without the coupling, neither edge is a threefold level that lies clear of the other bands, so no split-off energy is given."]}, "run_times": {"this_property": ["r²SCAN single point (34 atoms, 16 k-points): 16 s on 4 vCPUs (AMD EPYC).", "r²SCAN single point (34 atoms, 64 k-points): 19 s on 16 vCPUs (AMD EPYC).", "r²SCAN single point with band energies, 3 runs (34 atoms, 16 k-points): from 16 s (bands at 19 k-points) to 23 s (bands at 54 k-points) on 16 vCPUs (AMD EPYC), summing to 55 s.", "r²SCAN+SOC single point with band energies (34 atoms, 16 k-points, with a search for the band edges over many further k-points): 45 s on 16 vCPUs (AMD EPYC).", "Together these used 33 vCPU-minutes."]}}